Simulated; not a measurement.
{"material": "amorphous Nb₀.₆Hf₀.₄O₂.₃ on Si", "family": "amorphous insulators on silicon, germanium and other cubic channels", "design": {"channel": "Si", "host": "Nb", "guest": "Hf", "share": 0.4, "nitrogen": 0}, "what": "band alignment of amorphous Nb₀.₆Hf₀.₄O₂.₃ and Si(001), as the mean of 10 stacks", "method": "A stack is periodic, with two abrupt interfaces on Si(001), and has no native oxide, interlayer or hydrogen. No fixed charge is added. The insulator has just enough extra anions to take the electrons of the faces' cut bonds. The insulator was melted and quenched between the faces by the learned potential PET-MAD, with every mass set to 25 u, under restraints that keep the channel whole, its back bonds free of anions, the anions apart and the film unpolarised. Then r²SCAN relaxed it for up to about eight steps at one k-point, with the channel's inner planes held, and lined up the two sides by the potentials at their atoms. The insulator's edges are medians over 6 cells of the glass alone, which PET-MAD quenched and r²SCAN relaxed. They are from PBE0 with 1/ε∞ of exact exchange, in one snapshot of PET-MAD's zero-point and 300 K vibrations. The channel's edges are HSE06's at r²SCAN's lattice, with the valence edge raised as spin–orbit coupling raises r²SCAN's. The code is our DFT code, but for the channel's lattice and spin–orbit shift and the glass's ε∞, which are VASP's. VASP is version 6.6.1, in our patched build r9 for the channel, and our patched build r10 for the permittivity. Stacks and cells of the glass are tested by their structures, with limits of our own, and those that fail are left out of the means. A stack fails if no chain of bonds leads through its insulator, if it holds a molecule of N₂, or if it partly crystallised. A cell of the glass fails for either of the last two reasons, and also counts as partly crystallised if neighbouring cations' bond-order vectors q₆ overlap by over 0.5 on average. One with a bond between two anions is also run in r²SCAN on 2×2×2 k-points, and fails unless it has a gap of at least 0.5 eV there. Any that fail several tests are counted under only one. The method's own check against measurements was made without these tests. In 5 of the 6 cells of the glass that count, the conduction edge passes over a different number of empty levels in the snapshot than at rest, so its shift with the vibrations is partly a change of level. PET-MAD gives forces in two ways, as the gradient of its energy and by a quicker direct prediction, which needn't agree with it. The glass alone was quenched with the gradient. The stacks, and the glasses in the method's own check against measurements, were quenched with the direct forces. On average, the middles of the stacks' films are 84% as dense as the glass. The optical permittivity is from r²SCAN in VASP.", "check_against_measurements": {"summary": "This method failed its check, against internal photoemission from one group on 12 channels and photoemission from seven groups on silicon. Between channels, a change in the insulator's conduction edge over the channel's valence edge was 0.68 eV off (root mean square), where 0.5 was allowed and predicting no change gives 0.70. A change of insulator was 0.69 eV off for electrons, against 0.64, and 0.87 for holes, against 0.92. Without silica, both were about twice as far off as predicting no change. Against internal photoemission, the conduction edges of insulators other than silica lay 0.5 eV too low on silicon, on average, and 0.5 eV too high on germanium. Barriers for holes were 0.7 eV too high on average, and Al₂O₃'s and HfO₂'s on silicon 0.9 to 2.3 eV too high. Nine of the alloy channels weren't compared, SiGe among them. The channel's gap, which the barrier for electrons subtracts, is unchecked, as are the density, the permittivity and the bonds.", "properties": {}}, "caveats": ["The potential feels no long-range field, and it sets where the ions near the interface end up, and so the interface's dipole. Melting eight pairs again in r²SCAN moved their mean barriers by up to 0.7 eV, and the standard errors leave that out.", "A stack has a gap if r²SCAN gives it over 0.3 eV at its one k-point. The others are averaged in, and the mean is unsound if they are the majority.", "By our own rule, a cell is partly crystallised if its cations' strongest Bragg peak is over half a perfect crystal's. Glassy ones have 0.15 to 0.4 of it, and some lie between.", "The hybrid's gaps of these glasses can miss those of real films by about 2 eV either way. Silica's is 9.9 eV against a measured 8.9 (Afanas'ev and Stesmans, 2000)."], "percent_of_stacks_with_a_gap": 60.0, "channel_gap_ev": 1.117, "values": {"electron_barrier_ev": 0.2, "hole_barrier_ev": 3.736, "insulator_gap_ev": 5.053, "density_g_cm3": 5.55, "optical_permittivity": 4.08}, "standard_errors_of_sampling": {"electron_barrier_ev": 0.107, "hole_barrier_ev": 0.089, "insulator_gap_ev": 0.109, "density_g_cm3": 0.077, "optical_permittivity": 0.084}, "standard_deviation_between_stacks_ev": 0.23, "with_the_glass_edges_from": {"r2scan": {"electron_barrier_ev": -0.425, "hole_barrier_ev": 2.882}, "hse06": {"electron_barrier_ev": -0.065, "hole_barrier_ev": 3.564}, "dielectric_dependent_pbe0_at_rest": {"electron_barrier_ev": 0.308, "hole_barrier_ev": 3.968}}, "tests_of_the_structures": {"stacks": {"calculated": 10, "passed": 10}, "cells_of_the_glass": {"calculated": 6, "passed": 6}}, "definitions": "The barrier for holes is the channel's valence edge less the insulator's, and that for electrons is the insulator's conduction edge less the channel's. By our own rule, the glass's valence edge passes over one filled level for every 20 anions, which in oxides usually puts it 0.2 to 0.7 eV under the highest, and with nitrogen can put it further. Its conduction edge passes over up to as many empty levels that are spread over fewer than ten atoms.", "run_times": ["r²SCAN and HSE06 on the channel's crystal in our DFT code (8 atoms): 26 s on 16 vCPUs (Intel Xeon).", "melt and quench of the insulator on the channel with PET-MAD, 10 runs (213 atoms): 526 to 1,252 s each on 16 vCPUs (AMD EPYC, Intel Xeon).", "r²SCAN relaxation of the stack in our DFT code, 10 runs (213 atoms): 160 to 534 s each on 16 vCPUs (AMD EPYC, Intel Xeon).", "melt, quench and vibrations of the glass with PET-MAD, on its energy's gradient, 6 runs (99 atoms): 2,327 to 3,731 s each on 4 vCPUs (AMD EPYC, Intel Xeon).", "r²SCAN relaxation of the glass in our DFT code, 6 runs (99 atoms): 388 to 841 s each on 16 vCPUs (AMD EPYC, Intel Xeon).", "levels of the glass in our DFT code, once with HSE06 and twice with dielectric-dependent PBE0, 6 runs (99 atoms): 376 to 937 s each on 16 vCPUs (AMD EPYC, Intel Xeon)."]}